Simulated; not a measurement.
{"formula": "Bi2Te3", "space_group": "R-3m", "property": "the electronic permittivity and Born charges in a chosen functional, on the same structure", "method": {"name": "the electrons' response, starting from the crystal as relaxed in r²SCAN+rVV10", "program": "our DFT code", "settings": {"functional": "r2scan"}, "run_in": "r²SCAN", "as_run": ["Our DFT code calculated the response to a field by perturbation theory in r²SCAN, on the structure from r²SCAN+rVV10."], "by_quantity": ["birefringence: r²SCAN, on the structure from r²SCAN+rVV10, of the electrons alone, at long wavelengths; in size", "electronic permittivity: r²SCAN, on the structure from r²SCAN+rVV10", "refractive index: r²SCAN, on the structure from r²SCAN+rVV10, of the electrons alone, at long wavelengths"], "in_general": "Perturbation theory in the chosen functional, with no U, gives the electrons' response to a uniform field, with local fields and exchange and correlation. The structure and magnetic order stay the ground state's, so a difference between functionals is the electrons' alone. Against about 20 crystals' measurements, the mean permittivity in PBEsol was typically 10% high, in r²SCAN 4% high and in HSE06 2% off, more at narrow gaps. Our DFT code, or in a repeat VASP, gives the permittivity and the Born charges, and our own scripts impose the crystal's symmetry and the charges' sum rule, and take square roots for the indices."}, "notes": ["Our DFT code calculated the response to a field by perturbation theory in r²SCAN, on the structure from r²SCAN+rVV10."], "structure": {"cell": {"a": 4.393, "c": 31.47}, "sites": [["Bi", "6c", 0, 0, 0.3982], ["Te", "3a", 0, 0, 0], ["Te", "6c", 0, 0, 0.2141]], "relaxed_in": "r²SCAN+rVV10", "starting_structure": "a measured one from the Crystallography Open Database"}, "values": {"electronic_permittivity_in_r²SCAN": 24.24, "refractive_index_in_r²SCAN": 4.923, "birefringence_in_r²SCAN": 0.997}, "notes_on_the_results": {"notes": ["Electronic permittivity ε∞, with the ions held: 27.39 in the plane of a and b and 17.95 along c, with a mean of 24.24. Well below the gap and above the vibrations, the mean gives a refractive index of 4.923, and the birefringence is 0.997, with the lower index for a field along c.", "Born charges in e, as means over directions: Bi +5.96 (principal values +3.07, +7.40 and +7.40), Te1 −5.33 (principal values −5.88, −5.88 and −4.24), Te2 −3.29 (principal values −4.46, −4.46 and −0.95)."]}, "run_times": {"this_calculation": ["Our DFT code, r²SCAN single point (5 atoms, 338 k-points): 7 s on 4 vCPUs (Intel Xeon).", "Our DFT code, r²SCAN DFPT permittivity and Born charges with their ground state (5 atoms, 338 k-points, 4,096-point k-mesh for the field's response in a reduced basis): 35 min on 32 vCPUs (Intel Xeon).", "Together these used 19 vCPU-hours."]}}